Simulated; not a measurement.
{"formula": "Sr3ZnIrO6", "space_group": "C2/c", "property": "relaxed structure and formation energy", "method": {"name": "r²SCAN", "program": "Our DFT code, and our DFT code for spin–orbit coupling, in r²SCAN's locally collinear form", "known_error": "On oxides and halides in our tests, it missed measured formation enthalpies by 0.07 eV per atom and volumes by 1% on average. Its competing phases and elements may have used any of our builds. Put on one zero, their energies agreed within 0.13 meV per atom in nine of ten, but about one magnetic run in fifty ended in another state."}, "notes": ["A learned potential took the relaxation's first steps, and DFT finished it. No distortion of lower symmetry was looked for, except any that an order of spins or orbitals brings, so the crystal may be unstable against one.", "The values with spin–orbit coupling rest on a further run, with no atom moved and the spins started along c. All the others leave it out. In our tests on six compounds, our DFT code and VASP differed by 0.01 eV per atom on average in the coupling's effect on the formation energy.", "The hull is built from a list of measured and predicted phases of these elements, in the same method. Most of those were relaxed by a learned potential and then loosely by DFT, which in a few left the potential's cell as it was.", "In our tests the cohesive energies of 22 transition metals missed by 0.4 eV per atom on average, and a compound carries its elements' errors in proportion.", "A label such as Sr1 counts that element's sites, in the structure's order.", "The formation energy is relative to fcc Sr (ferromagnetic in r²SCAN, unlike the real metal; the moments lower that metal by about 8 meV per Sr atom), hcp Zn, fcc Ir and O₂ molecules.", "Its two gaps alone don't show whether spin–orbit coupling has inverted the bands.", "The magnetic orders were compared without spin–orbit coupling, which is strong on Ir, and can change which is lowest.", "r²SCAN can choose the wrong magnetic order, or give one to a crystal that really has none."], "caution": "Some of these results are doubtful; see the notes after them.", "structure": {"cell": {"a": 9.481, "b": 9.604, "c": 6.592, "beta": 92.91}, "sites": [["Sr", "4e", 0, 0.1135, 0.25], ["Sr", "8f", 0.1804, 0.4316, 0.3852], ["Zn", "4e", 0, 0.7463, 0.25], ["Ir", "4c", 0.25, 0.25, 0], ["O", "8f", 0.0564, 0.3447, 0.0268], ["O", "8f", 0.1286, 0.0899, 0.903], ["O", "8f", 0.2339, 0.3197, 0.7148]], "relaxed_in": "r²SCAN", "before_relaxation": {"source": "a calculated one from the Materials Project", "space_group": "R-3c", "cell": {"a": 9.686, "c": 11.42}, "sites": [["Sr", "18e", 0.3623, 0, 0.25], ["Zn", "6a", 0, 0, 0.25], ["Ir", "6b", 0, 0, 0], ["O", "36f", 0.0186, 0.1719, 0.3872]]}}, "values": {"formation_energy_eV_per_atom": -2.259, "energy_above_hull_meV_per_atom": 0, "cohesive_energy_eV_per_atom": 5.08, "band_gap_eV": 0.15, "gap_is_direct": false, "least_direct_gap_eV": 0.19, "density_g_per_cm3": 6.83, "volume_Å3_per_atom": 13.62, "magnetic_order": "ferromagnetic", "kind_of_order_is_decided_in_this_method": true, "net_moment_μB_per_formula_unit": 1.0, "formation_energy_with_spin_orbit_eV_per_atom": -2.272, "band_gap_with_spin_orbit_eV": 0.33, "dimensions_of_bonding": 3, "is_polar": false, "nearest_neighbours_Å": {"Ir–O": 1.99, "Zn–O": 2.07, "Sr–O": 2.45}, "neighbours": {"Sr1 and Sr2": "8 O at 2.45 to 2.73 Å", "Zn": "6 O (2 at 2.07, 2 at 2.20 and 2 at 2.33 Å) [distorted ZnO₆ trigonal prism]", "Ir": "6 O (2 at 1.99, 2 at 2.01 and 2 at 2.06 Å) [IrO₆ octahedron, angles 82 to 98°]", "O1 and O2": "1 Ir at 2.01 to 2.06 Å, 1 Zn at 2.07 to 2.20 Å (Ir–O–Zn 84 to 86°) and 4 Sr at 2.49 to 2.73 Å", "O3": "1 Ir at 1.99 Å, 1 Zn at 2.33 Å and 4 Sr at 2.45 to 2.70 Å"}, "shortest_distances_of_other_pairs_Å": {"Zn–Ir": 2.82, "Sr–Ir": 3.18, "Sr–Zn": 3.47, "Sr–Sr": 3.55}, "lowest_mixture_of_other_formulas": [{"formula": "Sr4IrO6", "space_group": "R-3c", "share_of_atoms": 0.556, "formation_energy_eV_per_atom": -2.502, "structure_is_from": "the Materials Project"}, {"formula": "Sr7Ir4O15", "space_group": "P2_1", "share_of_atoms": 0.263, "formation_energy_eV_per_atom": -2.135, "structure_is_by_analogy": true}, {"formula": "ZnO", "space_group": "P6_3mc", "share_of_atoms": 0.182, "formation_energy_eV_per_atom": -1.636, "structure_is_from": "the Materials Project"}], "energy_above_that_mixture_meV_per_atom": -11}, "measured": ["The measured magnetic order is antiferromagnetic, non-collinear, with k = (0, 1/2, 1), at 1.5 K, by neutron diffraction, on a powder, for the crystal whose published structure has space group R-3c (McClarty et al., arXiv:1610.00038, 2016).", "The measured ordered moment of its Ir atoms is 0.87 μB, at 1.5 K, by neutron diffraction, on a powder, for the crystal whose published structure has space group R-3c (McClarty et al., arXiv:1610.00038, 2016).", "The measured Néel temperature is about 17 K, by neutron diffraction, on a powder, for the crystal whose published structure has space group R-3c (McClarty et al., arXiv:1610.00038, 2016).", "The measured heat capacity is 20.45 J/(K·mol of atoms), at room temperature, by calorimetry, for the crystal whose published structure has space group R-3c (McClarty et al., arXiv:1610.00038, 2016).", "A real order can be non-collinear, or repeat over a longer distance than any of the few arrangements that are calculated.", "An ordered moment that is measured by neutrons includes the orbital part, and in an antiferromagnet is lowered by zero-point fluctuations of the spins, while a calculated one is the spin within a sphere."], "notes_on_the_results": {"notes": ["The crystal's relaxation began in space group R-3c with 22 atoms in the primitive cell, and didn't keep that symmetry.", "Through its 8 O, each Sr shares faces with 4 Sr and 2 Ir, edges with 4 Sr and 3 Zn, and corners with 4 Sr, 2 Zn and 2 Ir. Through its 6 O, Zn shares faces with 2 Ir, edges with 9 Sr, and corners with 6 Sr. Through its 6 O, Ir shares faces with 6 Sr and 2 Zn, and corners with 6 Sr.", "Another structure of this formula, one from the Materials Project in space group R-3c, lies 5 meV per atom above the crystal, which counts as a tie, and has nearly the same volume.", "The band gap is indirect, from the zone-boundary point k = (0, 1, 0) to a point near k = (0.64, 0.05, −0.07). At their nearest, the two edges' k-points lie 0.25 Å⁻¹ apart. Both edges of the gap belong to the minority spin. The least direct gap within one spin lies at the zone-boundary point k = (0, 1, 0). Here k is in the reciprocal axes of the conventional cell.", "Without a U, the gap in r²SCAN of a compound with moments on an open d shell can be several times too narrow.", "Spin–orbit coupling takes its largest spin moment from 0.46 to 0.21 μB.", "The two runs' gaps are 0.33 eV with the coupling and 0.17 eV without it. The gap with the coupling is given as it stands, so its difference from the ground state's own gap includes the change of PAW data. With the coupling, single spins ended up to 78° from their starting order and axis, so its changes include that.", "With spin–orbit coupling, Ir's spin density can point many ways within each atom, and r²SCAN has no unique form for that. The run with it takes the locally collinear form, which follows the spin's direction at each point. The gap and Ir's spin can depend strongly on that choice, and on the code. The projected form, which is our DFT code's default and takes only the spin along one axis, tends to give narrower gaps, and the multicollinear form wider ones. None is known to be the most accurate. We haven't tested this form's energies or densities of states against another code."]}, "run_times": {"relaxation_and_ground_state": ["Our DFT code, r²SCAN single point, 3 runs (22 atoms): from 12 s (32 k-points, spin-polarised) to 19 s (80 k-points, spin-polarised, light settings) on 4 vCPUs (AMD EPYC), summing to 43 s.", "Our DFT code, r²SCAN single point, 19 runs (spin-polarised): from 8 s (22 atoms, 108 k-points, light settings) to 1.8 min (88 atoms, 32 k-points, light settings) on 16 vCPUs, summing to 9.4 min.", "Our DFT code, r²SCAN relaxation, 5 runs (spin-polarised): from 21 s (22 atoms, 128 k-points, 5 steps) to 4.9 min (44 atoms, 72 k-points, 11 steps) on 16 vCPUs, summing to 10 min.", "Our DFT code, r²SCAN single point (22 atoms, 108 k-points, spin-polarised, light settings): 20 s on 16 vCPUs (AMD EPYC).", "Our DFT code, r²SCAN single point with band energies, 3 runs (22 atoms, 128 k-points, spin-polarised): from 15 s (bands at 20 k-points) to 36 s (bands at 115 k-points) on 16 vCPUs (AMD EPYC), summing to 74 s.", "Our DFT code, r²SCAN single point with band energies (22 atoms, 48 k-points, bands at 19 k-points, spin-polarised): 19 s on 16 vCPUs (Intel Xeon).", "Our DFT code, r²SCAN+SOC single point with band energies (22 atoms, 48 k-points, bands at 19 k-points, with a search for the band edges over many further k-points): 2.8 min on 16 vCPUs (Intel Xeon).", "Together these used 6.6 vCPU-hours."]}}